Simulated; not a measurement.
{"formula": "La2Te3", "space_group": "Pnma", "property": "orbital make-up of the electronic states", "method": {"name": "r²SCAN+rVV10, with Löwdin's projections of the states", "program": "our DFT code", "known_error": "In our tests on 61 crystals, our DFT code and VASP agreed within 0.05 eV on a centre and 1 point on a share nine times in ten, but another choice of orbitals often changes a share by 10 to 60% of itself, and typically moves a centre by 0.1 eV, or by 0.3 for an early metal's d and 0.7 for a metal's p."}, "notes": ["Our DFT code projects the states on free atoms' orbitals, made orthogonal by Löwdin's method, and our own script averages over energy, so counts and shares are approximate.", "A shell's centre is the mean energy of the middle 80% of its filled states, over all its element's atoms, and its marks are the means around their 10% and 90% points. Its count includes its share of the bonds, so a formally empty shell has one too.", "Energies are from the valence-band top, and states are counted down to −12 eV, or −17 for La 5d, Te 5s and Te 5p. A shell may have gaps between its marks, so its centre is a mean and needn't be a level. Weight in a distant band can pull a mark far out, and the centre too.", "The shares of the highest filled and the lowest empty state are means over any states that are degenerate with them. Those within 0.3 eV can differ, since a flatter band nearby can outweigh that state.", "The rest of the states lies in shells that aren't named, such as most elements' outer s, or in no orbital, as between the atoms. Most metals' empty p shells aren't projected on, so their neighbours' counts and shares take in part of that weight.", "The d shell of La is wide enough to take in part of the neighbours' states, so its weight in the filled states can be too high.", "The f shell of La is empty in the free atom, so its count is mixed in from other states, and its weight in the filled states depends much on the projection.", "r²SCAN puts the empty f levels of La too low, so their share of the lowest empty states can be too high.", "These states are calculated without spin–orbit coupling, which would split Te 5p, and could mix or swap the make-up of the band edges.", "The remaining notes are on the crystal's structure and ground state.", "The ground state's band edges weren't searched for again with spin–orbit coupling, so its gap with that may be too wide. The ground state's two gaps alone don't show whether spin–orbit coupling has inverted the bands.", "With spin–orbit coupling a gap in r²SCAN+rVV10 is usually too narrow, unless the bands are inverted, so it needn't be nearer the real one than the gap without."], "caution": "The crystal's structure or ground state is in some doubt; see the notes after the results.", "structure": {"cell": {"a": 12.474, "b": 4.524, "c": 12.114}, "sites": [["La", "4c", 0.0126, 0.25, 0.1867], ["La", "4c", 0.1942, 0.25, 0.5023], ["Te", "4c", 0.1211, 0.25, 0.9431], ["Te", "4c", 0.2724, 0.25, 0.2017], ["Te", "4c", 0.4543, 0.25, 0.8753]], "relaxed_in": "r²SCAN+rVV10", "starting_structure": "a calculated one from the Alexandria database"}, "values": {"filled_shells": {"La 5d": {"electrons_per_atom": 1.9, "centre_eV": null, "lower_mark_eV": null, "upper_mark_eV": -1.0}, "La 4f": {"electrons_per_atom": 0.2, "centre_eV": -1.44, "lower_mark_eV": -3.9, "upper_mark_eV": -0.5}, "Te 5s": {"electrons_per_atom": 1.7, "centre_eV": -10.48, "lower_mark_eV": -10.9, "upper_mark_eV": -10.0}, "Te 5p": {"electrons_per_atom": 4.5, "centre_eV": -2.12, "lower_mark_eV": -3.5, "upper_mark_eV": -0.8}}, "shares_within_0.3_eV_of_the_valence_band_top_percent": {"Te 5p": 78, "La 5d": 12, "La 4f": 7, "Te 5s": 1, "the rest": 3}, "shares_within_0.3_eV_of_the_conduction_band_bottom_percent": {"La 5d": 80, "Te 5p": 9, "La 4f": 5, "Te 5s": 1, "the rest": 5}, "shares_of_the_highest_filled_state_percent": {"Te 5p": 77, "La 5d": 12, "La 4f": 8, "Te 5s": 1, "the rest": 3}, "shares_of_the_lowest_empty_state_percent": {"La 5d": 86, "Te 5p": 5, "La 4f": 2, "Te 5s": 1, "the rest": 6}}, "ground_state": {"method": "r²SCAN+rVV10", "program": "our DFT code", "energy_above_hull_meV_per_atom": 0, "magnetic_order": "none"}, "notes_on_the_results": {"notes": ["Part of La 5d lies far down, among the s bands, which pull its lower mark down to −8.8 eV, and can pull its centre too, which comes out at −2.75 eV, so neither is given as a value.", "The remaining notes are on the crystal's structure and ground state.", "Learned potentials relaxed some other structures of this formula and put them higher, and DFT didn't calculate them, so one may still be lower.", "In r²SCAN+rVV10, a gap as narrow as this crystal's is often half the real one, or less."]}, "run_times": {"this_property": ["Our DFT code, r²SCAN+rVV10 single point with density of states (20 atoms, 63 k-points, 300-point k-mesh for the density of states): 79 s on 16 vCPUs (AMD EPYC)."]}}